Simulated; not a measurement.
{"formula": "BaPuBr4", "space_group": "C2/c", "property": "effective masses", "method": {"name": "r²SCAN+rVV10 without spin–orbit coupling or phonons, as the bare bands' conductivity masses, averaged over each edge's carriers at 300 K", "program": "The DFT code and BoltzTraP2 26.3.1"}, "notes": ["A carrier's mass is the harmonic mean over directions.", "The distance to the next band is the least at one k-point, among the states within 0.1 eV of the edge.", "A density-of-states mass is that of one band with both spins which would hold as many carriers.", "The moments are held in their order, which a real crystal may have lost at 300 K. Another order, even of nearly the same energy, can halve or double a heavy mass.", "Values are capped at 50 mₑ. A heavier mass is only rough, and the interpolation's noise can make it far too light.", "In reality an actinide's 5f bands are much changed by spin–orbit coupling and by correlation, which are left out, so the figures for any edge that is made of them are only a rough guide.", "Coordinates of k are in the reciprocal axes of the conventional cell.", "The remaining notes are on the crystal's structure and ground state.", "A partly filled 5f shell has several states in r²SCAN, and a calculation can end in one that is up to 0.1 eV per atom above the lowest, with another gap and another ranking of the magnetic orders. In our tests, r²SCAN put plutonium's dihalides, Pu₂Cl₅ and Pu₂Br₅ 50 to 150 meV per atom below mixtures of the metal and the trihalide. That is doubtful, since a study of the phase diagram of Pu and PuCl₃ found no lower chloride (Los Alamos report LADC-5728).", "r²SCAN puts the filled 5f levels of plutonium too high and the empty ones too low, so the real gap may be much wider than r²SCAN's, as it was by 1.5 to 2 eV in our tests of three dioxides.", "The ground state's two gaps alone don't show whether spin–orbit coupling has inverted the bands.", "With spin–orbit coupling a gap in r²SCAN+rVV10 is usually too narrow, unless the bands are inverted, so it needn't be nearer the real one than the gap without.", "r²SCAN+rVV10 can choose the wrong magnetic order, or give one to a crystal that really has none."], "caution": "Some of these results are doubtful; see the notes after them.", "values": {"electron_mass_mₑ": 2.4, "electron_masses_by_direction_mₑ": {"along c": 0.82, "along b": "over 50", "normal to the bc plane": "over 50"}, "electron_density_of_states_mass_mₑ": 5.1, "effective_density_of_conduction_states_at_300_K_per_cm3": 2.9e+20, "conduction_bottom_at": "zone-boundary point k = (0, 1, 0)", "distance_to_the_next_conduction_band_of_its_spin_eV": 0.1, "distance_to_the_conduction_bottom_of_the_other_spin_eV": 0.66, "hole_mass_mₑ": 49, "hole_masses_by_direction_mₑ": {"at 2° from c": 18, "at 2° from the normal to the bc plane": "over 50", "along b": "over 50"}, "hole_density_of_states_mass_mₑ": 20, "effective_density_of_valence_states_at_300_K_per_cm3": 2.2e+21, "valence_top_at": "zone-boundary point k = (0.5, 0.5, 0)", "distance_to_the_next_valence_band_of_its_spin_eV": 0.0, "distance_to_the_valence_top_of_the_other_spin_eV": "over 3"}, "structure": {"cell": {"a": 9.59, "b": 13.99, "c": 6.867, "beta": 121.48}, "sites": [["Ba", "4e", 0, 0.1364, 0.25], ["Pu", "4e", 0, 0.5005, 0.25], ["Br", "8f", 0.1128, 0.326, 0.5827], ["Br", "8f", 0.2036, 0.0625, 0.782]], "relaxed_in": "r²SCAN+rVV10", "starting_structure": "a calculated one from the Alexandria database"}, "ground_state": {"method": "r²SCAN+rVV10", "program": "dft", "energy_above_hull_meV_per_atom": 0, "magnetic_order": "ferromagnetic", "kind_of_order_is_decided_in_this_method": false}, "notes_on_the_results": {"notes": ["Spin–orbit coupling, which is left out, takes much of r²SCAN+rVV10's gap, so the real masses may be far from these, and even several times lighter.", "The conduction band comes within 0.02 eV of its bottom at the zone-boundary point k = (0.5, 0.5, 0) too.", "Electrons, whose edge lies at the zone-boundary point k = (0, 1, 0): 0.82 mₑ along c, 180 along b and 180 normal to the bc plane, with a harmonic mean of 2.43. Their band comes within 0.02 eV of that edge at the zone-boundary point k = (0.5, 0.5, 0), where the gap counts as direct. Their density-of-states mass, that of one band with both spins which would hold as many carriers as all their valleys do, is 5.07 mₑ. At the edge's own wavevector, the next band of its spin lies 0.23 eV higher. Among the states within 0.1 eV of the edge, that vertical distance falls to about 0.10 eV. The other spin's edge lies about 0.66 eV higher.", "Holes, whose edge lies at the zone-boundary point k = (0.5, 0.5, 0): 17.9 mₑ at 2° from c, 260 at 2° from the normal to the bc plane and 780 along b, with a harmonic mean of 49.2. Their density-of-states mass, that of one band with both spins which would hold as many carriers as all their valleys do, is 19.8 mₑ. At the edge's own wavevector, the next band of its spin lies 0.01 eV lower. Among the states within 0.1 eV of the edge, that vertical distance falls to zero. The other spin's edge lies about 3.42 eV lower.", "HSE06 puts the valence top at zone-boundary point k = (0, 1, 0), so the holes' masses may differ from these.", "The gap of these bands, 0.58 eV, is well under HSE06's, 1.33, so their edges may be other states than the real ones, or have other shapes.", "The remaining notes are on the crystal's structure and ground state.", "The ground state's moments on plutonium are the spins alone, without the orbital moments that spin–orbit coupling brings. The real moments on plutonium, and their order, may be quite different, or they may vanish.", "The magnetic order is undecided, since the lowest states are too close to rank with confidence."], "on_the_method": {"known_error": "We have no test on magnets or on bands as narrow as its holes', whose masses depend strongly on the functional, and whose real carriers often hop as small polarons."}}, "run_times": {"this_property": ["r²SCAN+rVV10 single point with band energies, 7 runs (12 atoms, 128 k-points, spin-polarised): from 3.7 min (bands at 264 k-points) to 11 min (bands at 320 k-points) on 16 vCPUs, summing to 52 min.", "BoltzTraP2, band interpolation and Boltzmann transport (12 atoms, 9 bands, 527 irreducible k-points): 17 s on 4 vCPUs (AMD EPYC).", "Together these used 14 vCPU-hours."]}}